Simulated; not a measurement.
{"formula": "NbIr", "space_group": "P4/mmm", "property": "relaxed structure and ground state", "method": {"name": "BLYP", "program": "dft", "in_general": "The crystal is relaxed with density functional theory in a plane-wave PAW code, using BLYP, a GGA functional, with spin. DFT starts from a learned potential's guess (PET-MAD or PET-OMat) where that lies near the starting structure, and from the starting structure too where the guess goes far. A few collinear magnetic orders are tried wherever a moment survives, and the relaxation keeps the starting symmetry unless such an order lowers it. All this is at 0 K, for perfectly ordered crystals, without zero-point energy, spin–orbit coupling, a Hubbard U or long-range dispersion forces."}, "values": {"volume_Å3_per_atom": 16.76, "density_g_per_cm3": 14.12, "formation_energy_eV_per_atom": -0.567, "band_gap_eV": 0.0, "magnetic_order": "none"}, "structure": {"cell": {"a": 2.916, "c": 3.942}, "sites": [["Nb", "1a", 0, 0, 0], ["Ir", "1d", 0.5, 0.5, 0.5]], "relaxed_in": "BLYP", "starting_structure": "a measured one from the Crystallography Open Database", "before_relaxation": {"space_group": "P4/mmm", "cell": {"a": 2.848, "c": 3.863}, "sites": [["Nb", "1a", 0, 0, 0], ["Ir", "1d", 0.5, 0.5, 0.5]]}}, "measured": ["Measured at an unlisted temperature: a = 2.848 Å and c = 3.863 Å (Giessen and Grant, Acta Crystallographica, 1964; COD 2310164). The relaxed volume is 7.0% larger."], "notes_on_the_results": {"notes": ["Relaxed NbIr: space group P4/mmm, 2 atoms in the primitive cell, 16.76 Å³ per atom, 14.12 g/cm³", "Neighbours: Nb has 8 Ir at 2.85 Å and 4 Nb at 2.92 Å [cuboctahedron]. Ir has 8 Nb at 2.85 Å and 4 Ir at 2.92 Å [cuboctahedron].", "Formation energy: −0.567 eV per atom, from bcc Nb (space group Im-3m) and fcc Ir (space group Fm-3m).", "Magnetism: no moments. No lower state came from starting with parallel or opposed spins.", "Band gap (BLYP): none, so it is a metal. The density of states at the Fermi level, averaged over about 0.1 eV, is 0.86 per eV per atom."]}, "run_times": {"this_calculation": ["BLYP single point, 11 runs: from 3 s (2 atoms, 1,600 k-points, light settings) to 5 s (4 atoms, 864 k-points, spin-polarised, light settings) on 4 vCPUs, summing to 46 s.", "BLYP relaxation, 2 runs (2 atoms): 7 s (2,592 k-points, 6 steps) and 10 s (6,144 k-points, 4 steps) on 4 vCPUs (Intel Xeon).", "BLYP single point with band energies (2 atoms, 1,280 k-points, bands at 520 k-points): 6 s on 4 vCPUs (Intel Xeon).", "Together these used 4.6 vCPU-minutes."]}}